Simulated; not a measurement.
{"formula": "Sr2MgP2", "space_group": "Cmc2_1", "property": "Seebeck coefficient against doping and temperature", "of": {"carriers": "electrons"}, "method": {"name": "Boltzmann equation at a constant relaxation time, on HSE06's bands with spin–orbit coupling, as our own script fitted them to its levels and r²SCAN's", "program": "The DFT code and BoltzTraP2 26.3.1", "known_error": "In our only tests with gaps over 1 eV in r²SCAN, on three oxides and TiCoSb, whose gaps reach 2.2 eV, it fell short of all 14 measured coefficients, typically by a third. Our checks add no k-points between the lines that a note describes, so a value can occasionally be off by several times what they show, above all where many bands cross near an edge, as in a supercell."}, "notes": ["Each mass is that of one parabolic band with as many electrons and the same conductivity or Seebeck coefficient.", "The values without an axis are for grains of all orientations side by side.", "While one sign of carrier conducts, the coefficient depends on how the relaxation time changes with energy, and not on its length. The second set of values has scattering in proportion to the density of states, which in doped crystals missed measurements by more, nearly always falling short, and sometimes had the wrong sign.", "Doping only moves the Fermi level in the static crystal's bands, which is crude at 10²¹ per cm³. Phonon drag and polarons are left out, and whether the crystal can be so doped or so heated isn't calculated.", "The remaining notes are on the crystal's structure and ground state.", "The gap in r²SCAN+rVV10 is typically 20 to 30% too narrow, by our tests."], "structure": {"cell": {"a": 4.321, "b": 16.373, "c": 7.532}, "sites": [["Sr", "4a", 0, 0.0386, 0], ["Sr", "4a", 0, 0.2038, 0.3342], ["Mg", "4a", 0, 0.4052, 0.1474], ["P", "4a", 0, 0.1706, 0.7289], ["P", "4a", 0, 0.4415, 0.7992]], "relaxed_in": "r²SCAN+rVV10", "starting_structure": "a calculated one, made by putting other elements into a structure from the Materials Project or the Crystallography Open Database and relaxing it with the learned potential PET-OMat"}, "values": {"net_doping_per_cm3": [1e+18, 1e+19, 1e+20, 1e+21], "seebeck_coefficient_microvolt_per_K": {"300 K": [-398, -208, -68, -32], "600 K": [-495, -300, -133, -65], "900 K": [-565, -370, -194, -93]}, "seebeck_coefficient_with_scattering_by_density_of_states_microvolt_per_K": {"300 K": [-351, -164, -39, -13], "600 K": [-436, -242, -72, -3], "900 K": [-488, -291, -108, -3]}, "seebeck_coefficient_by_axis_microvolt_per_K": {"a": {"300 K": [-398, -208, -68, -30], "600 K": [-494, -299, -131, -61], "900 K": [-562, -366, -189, -88]}, "b": {"300 K": [-395, -205, -66, -23], "600 K": [-486, -291, -118, -49], "900 K": [-545, -348, -168, -73]}, "c": {"300 K": [-399, -209, -70, -39], "600 K": [-504, -309, -151, -77], "900 K": [-592, -396, -226, -111]}}, "conductivity_over_relaxation_time_1e18_per_ohm_m_s": {"300 K": [0.073, 0.72, 6.6, 42], "600 K": [0.068, 0.67, 6.2, 40], "900 K": [0.061, 0.61, 5.6, 38]}, "conductivity_over_relaxation_time_by_axis_1e18_per_ohm_m_s": {"a": {"300 K": [0.15, 1.5, 14, 77], "600 K": [0.14, 1.4, 13, 75], "900 K": [0.12, 1.2, 11, 72]}, "b": {"300 K": [0.033, 0.32, 2.9, 10], "600 K": [0.03, 0.29, 2.6, 10], "900 K": [0.025, 0.25, 2.2, 10]}, "c": {"300 K": [0.038, 0.37, 3.5, 37], "600 K": [0.036, 0.36, 3.4, 35], "900 K": [0.035, 0.35, 3.4, 33]}}, "undoped_seebeck_coefficient_microvolt_per_K": {"900 K": -579}, "undoped_seebeck_coefficient_with_scattering_by_density_of_states_microvolt_per_K": {"900 K": -1013}, "undoped_seebeck_coefficient_by_axis_microvolt_per_K": {"a": {"900 K": -720}, "b": {"900 K": -209}, "c": {"900 K": -445}}, "undoped_conductivity_over_relaxation_time_1e18_per_ohm_m_s": {"900 K": 2.9e-05}, "undoped_conductivity_over_relaxation_time_by_axis_1e18_per_ohm_m_s": {"a": {"900 K": 5.4e-05}, "b": {"900 K": 1.4e-05}, "c": {"900 K": 1.8e-05}}, "undoped_carriers_of_each_sign_per_cm3": {"900 K": 350000000000000.0}, "fermi_level_above_the_conduction_band_bottom_eV": {"300 K": [-0.05, 0.01, 0.15, 0.44], "600 K": [-0.17, -0.04, 0.13, 0.43], "900 K": [-0.31, -0.12, 0.09, 0.41]}, "conductivity_mass_in_electron_masses": {"300 K": [0.39, 0.39, 0.42, 0.68], "600 K": [0.41, 0.42, 0.45, 0.7], "900 K": [0.46, 0.46, 0.5, 0.74]}, "seebeck_mass_in_electron_masses": {"300 K": [0.48, 0.48, 0.5, 1.1], "600 K": [0.5, 0.51, 0.56, 1.1], "900 K": [0.58, 0.59, 0.65, 1.1]}, "highest_power_factor_over_relaxation_time_1e10_W_per_m_K2_s": {"300 K": 5.5, "600 K": 17, "900 K": 33}, "doping_at_that_power_factor_per_cm3": {"300 K": 6e+20, "600 K": 8e+20, "900 K": 1e+21}, "seebeck_coefficient_at_that_power_factor_microvolt_per_K": {"300 K": -44, "600 K": -72, "900 K": -95}, "with_a_coefficient_of_at_least_100_microvolt_per_K": {"highest_power_factor_over_relaxation_time_1e10_W_per_m_K2_s": {"300 K": 3.6, "600 K": 12, "900 K": 33}, "doping_at_that_power_factor_per_cm3": {"300 K": 3e+19, "600 K": 2e+20, "900 K": 8e+20}, "seebeck_coefficient_at_that_power_factor_microvolt_per_K": {"300 K": -130, "600 K": -100, "900 K": -100}}, "gap_of_these_bands_eV": 1.96}, "ground_state": {"method": "r²SCAN+rVV10", "program": "dft", "energy_above_hull_meV_per_atom": 0, "magnetic_order": "none"}, "notes_on_the_results": {"notes": ["The bands are r²SCAN's, corrected by a fit to HSE06's own levels at 42 k-points. Near the edges the fit misses a point that is left out of it by about 5 meV, on average.", "The bands have a gap of 1.96 eV, against a gap of 1.63 eV in r²SCAN with spin–orbit coupling.", "Within 0.3 eV of their bottom, the conduction bands have minima at the zone-boundary point k = (0, 1, 0) (one valley). Here k is in the reciprocal axes of the conventional cell. Valleys with a barrier of under 15 meV between them count as one. Where two bands cross, the interpolation can make the crossing look like a valley.", "The sums count the calculated bands' states within 1.2 eV of the band edges, with BoltzTraP2's limit on the Fermi function's argument (fd._FD_XMAX) set to 60. For the second set, our script finds the mean squared velocity at each energy in bins of 0.005 meV, on up to eight randomly shifted k-meshes.", "BoltzTraP2 interpolated the bands from 334 k-points that symmetry leaves distinct, and misses further points near the edges by about 1 meV. The crystal's lattice planes lie up to 8.2 Å apart, so each k-point near a band edge was put on a line of 16 across the zone, at right angles to those planes. As a check, the sums were repeated with lines of half as many, and with a Fourier series that is smoother from one line to the next, each time with other random shifts. That changes the given tables of Seebeck coefficients and conductivities by 1% or less, with a coefficient's size taken as at least 86 μV/K and at most 500.", "The undoped values hang on the gap, and the coefficient above all on the assumption that electrons and holes have the same relaxation time. At 900 K they hold only for a perfect crystal, since a real one's defects can outnumber so few carriers. At 300 and 600 K so few carriers cross the gap that they aren't given.", "The highest power factor is sought among the dopings of 10¹⁷ to 10²¹ per cm³ that give the coefficient the carriers' own sign, and leave the Fermi level within 0.5 eV of the gap. At 300, 600 and 900 K its coefficient is under 100 μV/K in size, so the carriers' own conduction of heat would leave a poor thermoelectric."]}, "run_times": {"this_property": ["r²SCAN single point, 2 runs (10 atoms): 11 s (40 k-points) and 21 s (160 k-points) on 4 vCPUs (AMD EPYC).", "r²SCAN single point with band energies, 2 runs (10 atoms, 40 k-points): 14 s (bands at 8 k-points) and 22 s (bands at 66 k-points) on 4 vCPUs (AMD EPYC).", "r²SCAN+SOC single point with band energies, 5 runs (10 atoms, 40 k-points): from 9 s (bands at 12 k-points) to 24 s (bands at 90 k-points) on 16 vCPUs (AMD EPYC), summing to 77 s.", "Gaussian-process model of a hybrid's correction to the bands, 3 runs: 2 s each on 4 vCPUs (AMD EPYC), summing to 6 s.", "HSE06+SOC single point with band energies, 2 runs (10 atoms, 36 k-points, light settings): 1.8 min (bands at 12 k-points) and 2.3 min (bands at 18 k-points) on 16 vCPUs (AMD EPYC).", "r²SCAN+SOC single point with band energies, 2 runs (10 atoms, 40 k-points, bands at 102 k-points): 98 s to 2.8 min each on 16 vCPUs (Intel Xeon).", "BoltzTraP2, band interpolation and Boltzmann transport, 3 runs (10 atoms, 24 bands): from 39 s (224 irreducible k-points) to 41 s (334 irreducible k-points) on 4 vCPUs (AMD EPYC), summing to 2.0 min.", "BoltzTraP2, band interpolation and search for valleys (10 atoms, 24 bands, 136 irreducible k-points): 3 s on 4 vCPUs (AMD EPYC).", "Together these used 2.8 vCPU-hours."]}}